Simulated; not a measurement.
{"property": "capture of carriers at a defect's level", "host": "α-quartz SiO₂", "formula": "SiO2", "space_group": "P3_221", "defect": "P on a site of Si", "symbol": "P_Si", "level": "(0/-1)", "method": "Every value is calculated by DFT, and not measured, in our plane-wave PAW DFT code. Each is under its method's name: the screened hybrid HSE06; DD-r²SCAN, which is r²SCAN with a share of 1/ε∞ = 0.417 of unscreened exact exchange; the middle-range hybrid HISS; or plain r²SCAN, whose gap is too narrow. The cell has 144 sites, on r²SCAN's lattice, with one mean-value k-point and smooth cutoffs centred on 510 eV (HSE06 and HISS) and 540 eV (DD-r²SCAN and r²SCAN). Each charge's start came from a search of many sites, shapes and spins in r²SCAN and HSE06, on an earlier build, or from further HSE06 relaxations that bettered it. HSE06 relaxed those starts. To find two states that a downhill path joins, one charge's structure is then given the other charge and relaxed. Each method relaxed both states at those spins, and followed each along the line through the minima, with closed shells kept unpolarised. Lower electronic states were searched for at both minima's structures, and not at the other points. The points take a looser SCF tolerance than the default, which moved a test's energy by under 0.2 meV. Where the carrier leaves its orbital on the defect, the difference of the two curves is extended as a straight line. Levels have Kumagai and Oba's correction (Phys. Rev. B 89, 195205), and count from that method's own band edges. The ions beyond the cell are added, as a second vibration that a point charge displaces, to the relaxation energies, Huang–Rhys factors, light, barriers and cross-sections. Cross-sections follow Alkauskas, Yan and Van de Walle (Phys. Rev. B 90, 075202), on each method's anharmonic curves. All take HSE06's electron–phonon coupling with the bands within 26 meV of the edge, uncorrected for the cell's charge, and a point charge's Sommerfeld factor at HSE06's harmonic mean mass. That analysis is by our own code. There is no spin–orbit coupling, dispersion term, vibrational entropy or narrowing of the gap by vibrations.", "lab_check": {"result": "This kind missed most of the marks that were set before it was compared with measurements. Only its levels passed. The figures are HSE06's, mostly for Si, Ge and GaN, and no gate oxide or silicon nitride was checked.", "levels": "Passed in HSE06 and DD-r²SCAN, and missed in the other two. 55 of 57 were found, and missed by 0.13 eV on average (10% of the gap), and by up to 0.67. DD-r²SCAN's missed by 0.13, HISS's by 0.18 and r²SCAN's by 0.28. Differences within a host missed by 0.14 eV, which is 90% of their mean size, though those over 0.2 eV had the right sign in 93% of pairs. The only three in oxides (Ga₂O₃ and ZnO) were all about 0.4 eV too shallow (34 to 71% of their depth). HSE06's gaps of GaN and AlN are 8% too narrow, and the other hybrids' 5 to 16% too wide. Oxides' gaps may be further off.", "relaxation_energies": "Missed. 20 were too large by 0.17 eV on average (53% of the measured mean), as an offset and not a factor, and the other hybrids' were larger still. In GaN about 0.07 eV of that comes from how the measured ones are defined. Changes within a host were good to 28%, and those over 0.1 eV had the right sign in 96% of pairs. Ten phonon energies were 37% too low, largely as they leave out the ions beyond the cell.", "light": "Missed. All 16 energies were too low, by 0.45 eV on average (17%; DD-r²SCAN's missed by 12% and HISS's by 11%) and by up to 1.3 in ZnO, though changes over 0.2 eV within a host all had the right sign. Ten widths in GaN were within 11% on average, but their order was unreliable.", "cross_sections": "Missed badly. 30 of 44 got a value. The 16 that release under three times their relaxation energy were off by a median factor of 10, and by up to 10⁵. The other 14 were off by a median factor of about 6,000, and by up to 10¹⁰ or more, nearly all too low, as were all 7 at attractive centres.", "barriers": "Missed. The cross-sections' own had a value for only 11, which missed by 0.02 eV on average, or as much as their size. Of the 16 classical barriers on the curves, 8 were under 0.1 eV, and the rest were 0.12 to 2.3 eV. So a high barrier or a small cross-section here doesn't show that the real capture is slow."}, "known_error": "A random sample, of 69 levels of 25 defects, was repeated in HSE06 in a cell about twice as large, at one k-point. In gaps over 2 eV the levels moved by 0.3% of the gap on average, the relaxation energies by 1.5% of their mean and the barriers by 5% of theirs. In narrower gaps those were 1.3%, 7% and 27%, the last mostly in a few cases. Cross-sections typically moved under twofold, but at worst by over 10⁵ (in Ge). By the later, fuller set of those repeats, about one in nine distances between the minima, and one in seven Huang–Rhys factors, moved by 10% or more. Searching 26 crossings in all coordinates changed their barriers by about 20% of their mean, and lowered 5 by over 0.1 eV. In a small cell, VASP's HSE06 repeated 172 sums of the two relaxation energies to 0.3% of their mean in the wider gaps, and to 0.5% in the narrower. In one more it ended in another electronic state, and was 55% higher. A barrier that rests on an extended curve is rough. Searching 61 defects again, with three times the random moves, found a lower state at 7 of their 183 stable charges (4%).", "definitions": "Q is the mass-weighted distance along the straight line from the higher charge's minimum (x = 0) to the lower's (x = 1). A charge's relaxation energy is its energy at the other's structure above its own minimum. Its phonon energy is from the cell's curvature along Q about that minimum, and its Huang–Rhys factor counts the phonons in its relaxation. A barrier on the curves is the least classical energy at which the two states meet, with the carrier at its band's edge. Tunnelling or a crossing off the line can make a real activation energy far lower, and a repulsive centre's field adds to it. Marcus's is (released − λ)²/4λ, for the mean relaxation energy λ, where the two are within twofold. A capture is inverted if it releases more than the final charge's relaxation energy. Light's energies are vertical ones, between the level and that band's edge. They're given where they lie in the gap and both charges keep the carrier on the defect, and don't show that it glows. A width is at half height, for a Gaussian. It takes one vibration along the line for all those in the cell, and so is narrower than they would give wherever soft and stiff ones both take part. A cross-section is for direct capture by many phonons alone, into one final structure, and is the coefficient over √(3kT/m), with the density-of-states mass. It leaves out capture through excited or hydrogen-like states, other vibrations, Auger capture and light, so a real one can be far larger. The carrier is taken to be in its band, though many oxides trap holes by themselves. A host's atom between the sites, with an empty site beside it, has sometimes just swung aside by about 1 Å, with its bonds whole. A small v is a vacancy.", "notes_with_values_in_HSE06_unless_they_name_another_method": ["Some of these results are doubtful; see the notes after them."], "band_gap_eV": {"HSE06": 7.82, "DD-r²SCAN": 10.58, "HISS": 8.97, "r²SCAN": 6.61}, "level_above_valence_band_eV": {"HSE06": 5.65, "DD-r²SCAN": 7.62, "HISS": 6.5, "r²SCAN": 4.8}, "distance_between_the_minima_u½Å": {"HSE06": 2.58, "DD-r²SCAN": 2.67, "HISS": 2.65, "r²SCAN": 2.61}, "longest_move_of_an_atom_Å": {"HSE06": 0.25, "DD-r²SCAN": 0.25, "HISS": 0.25, "r²SCAN": 0.25}, "part_of_each_relaxation_energy_from_ions_beyond_the_cell_eV": 0.33, "states": [{"charge": 0, "net_spin_μB": 1, "structure_in_HSE06": "One P lies on a 4-fold site of Si, with 4 O at 1.59 to 1.67 Å.", "relaxation_energy_eV": {"HSE06": 1.98, "DD-r²SCAN": 2.12, "HISS": 2.11, "r²SCAN": 1.92}, "phonon_energy_meV": {"HSE06": 46, "DD-r²SCAN": 47, "HISS": 47, "r²SCAN": 45}, "Huang_Rhys_factor": {"HSE06": 38.0, "DD-r²SCAN": 41.0, "HISS": 40.0, "r²SCAN": 38.0}}, {"charge": -1, "net_spin_μB": 0, "structure_in_HSE06": "One P lies 0.45 Å from a 4-fold site of Si, with 4 O at 1.66 to 1.83 Å.", "relaxation_energy_eV": {"HSE06": 2.1, "DD-r²SCAN": 2.27, "HISS": 2.27, "r²SCAN": 1.96}, "phonon_energy_meV": {"HSE06": 47, "DD-r²SCAN": 47, "HISS": 48, "r²SCAN": 46}, "Huang_Rhys_factor": {"HSE06": 40.0, "DD-r²SCAN": 44.0, "HISS": 43.0, "r²SCAN": 38.0}}], "electron_capture": {"reaction": "P_Si(0) + e⁻ → P_Si(-1)", "centre": "neutral", "energy_released_eV": {"HSE06": 2.18, "DD-r²SCAN": 2.97, "HISS": 2.47, "r²SCAN": 1.81}, "barrier_rests_on_an_extended_curve_in": "HSE06", "barrier_on_the_curves_eV": {"HSE06": 0.0, "DD-r²SCAN": 0.06, "HISS": 0.01, "r²SCAN": 0.0}, "Marcus's_barrier_eV": {"HSE06": 0.0, "DD-r²SCAN": 0.07, "HISS": 0.01, "r²SCAN": 0.0}, "emitted_light_eV": {"HSE06": 0.08, "DD-r²SCAN": 0.69, "HISS": 0.21}, "absorbed_light_that_frees_the_carrier_eV": {"HSE06": 4.15, "DD-r²SCAN": 5.08, "HISS": 4.58, "r²SCAN": 3.72}, "direct_multiphonon_cross_section_at_300_K_cm²": {"HSE06": 6.8e-14, "DD-r²SCAN": 1.8e-14, "HISS": 6.2e-14, "r²SCAN": 6.6e-14}, "its_range_among_the_hybrids_in_decades": 0.6, "in_HSE06": {"coupling_eV_per_u½Å": 0.095, "coupling_taken_at": "P_Si(-1)", "Sommerfeld_factor_at_300_K": 1.0, "coefficient_at_300_K_cm³_per_s": 1.1e-06, "cross_section_cm²": {"150 K": 1e-13, "450 K": 5e-14}, "its_activation_energy_near_300_K_eV": -0.02}}, "hole_capture": {"reaction": "P_Si(-1) + h⁺ → P_Si(0)", "centre": "attractive", "energy_released_eV": {"HSE06": 5.65, "DD-r²SCAN": 7.62, "HISS": 6.5, "r²SCAN": 4.8}, "barrier_on_the_curves_eV": {"HSE06": "not found, as too few points count", "DD-r²SCAN": "over 2.5", "HISS": "over 2.5"}, "Marcus's_barrier_eV": {"HSE06": 1.6, "DD-r²SCAN": "over 2.5", "HISS": 2.13, "r²SCAN": 1.06}, "emitted_light_eV": {"HSE06": 3.67, "DD-r²SCAN": 5.5, "HISS": 4.39, "r²SCAN": 2.88}, "its_width_at_0_K_eV": {"HSE06": 0.76, "DD-r²SCAN": 0.79, "HISS": 0.79, "r²SCAN": 0.74}, "absorbed_light_that_frees_the_carrier_eV": {"HSE06": 7.74, "DD-r²SCAN": 9.89, "HISS": 8.77}, "doubts_on_the_cross_section": "An attractive centre often captures much faster through its hydrogen-like states.", "direct_multiphonon_cross_section_at_300_K_cm²": {"DD-r²SCAN": "under 1e-24", "HISS": "under 1e-24", "r²SCAN": 3.3e-24}, "in_HSE06": {"coupling_eV_per_u½Å": 0.0083, "coupling_taken_at": "P_Si(0)", "Sommerfeld_factor_at_300_K": 63.0}}, "agreement_between_methods": {"the_level_lies": {"in the gap's upper half": "HSE06, DD-r²SCAN, HISS and r²SCAN"}, "the_lower_barrier_on_the_curves_is": {"the electron's": "DD-r²SCAN, HISS and r²SCAN"}, "the_electron's_capture_is": {"inverted": "HSE06, DD-r²SCAN and HISS", "not inverted": "r²SCAN"}, "the_hole's_capture_is": {"inverted": "HSE06, DD-r²SCAN, HISS and r²SCAN"}, "range_of_λ_among_the_hybrids_as_percent_of_its_mean": 7}, "atoms_in_HSE06": {"orbital_that_takes_the_carrier": "By Löwdin's projections at x = 0.5 and one k-point, which can make like atoms differ, it has 54% on P1 (mostly p), 16% on O4 (mostly p) and 16% on O3 (mostly p), and 0% on the half of the atoms that is furthest from the defect.", "bonds_and_near_distances_that_change_most_Å_from_0_to_-1": ["O4–P1 1.671 → 1.834", "O3–P1 1.669 → 1.820", "O2–P1 1.590 → 1.661", "O1–P1 1.589 → 1.659", "Si1–O4 1.617 → 1.579", "Si2–O3 1.617 → 1.580"], "columns": "atom | place at x = 0, in Å from the defect's middle | move to x = 1, in Å | moments at x = 0 and 1, in μB | Bader charges likewise", "nearest_atoms": ["P1 | 0.00 0.00 0.00 | -0.09 -0.16 0.00 | 0.50 0.00 | 3.09 2.32", "O1 | 1.44 0.32 0.58 | -0.03 -0.06 -0.01 | 0.03 0.00 | -1.63 -1.62", "O2 | -0.45 1.42 -0.57 | -0.04 -0.05 0.03 | 0.03 0.00 | -1.63 -1.62", "O3 | 0.47 -0.63 -1.47 | 0.15 0.11 -0.17 | 0.17 0.00 | -1.58 -1.59", "O4 | -0.79 0.07 1.47 | 0.01 0.17 0.18 | 0.17 0.00 | -1.58 -1.59", "Si1 | -2.35 0.09 1.89 | 0.03 0.06 0.06 | 0.02 0.00 | 3.34 3.33", "Si2 | 1.24 -1.99 -1.91 | 0.03 0.06 -0.05 | 0.02 0.00 | 3.34 3.33"]}, "curves_in_HSE06": {"columns": "x | Q in u½Å | the cell's energy in eV above its own minimum, of P_Si(0) | of P_Si(-1). Brackets mark a point that the curve leaves out, as one charge's electrons are changing their state there or before it, and a dash one that wasn't obtained.", "points": ["-0.96 | -2.47 | 1.277 | (4.103)", "-0.60 | -1.54 | 0.579 | (3.521)", "-0.28 | -0.74 | 0.138 | (2.672)", "0.00 | 0.00 | 0.000 | 1.763", "0.25 | 0.65 | 0.108 | 1.024", "0.50 | 1.29 | 0.428 | 0.458", "0.75 | 1.94 | 0.947 | 0.114", "1.00 | 2.58 | 1.643 | 0.000", "1.28 | 3.30 | 2.586 | 0.133", "1.59 | 4.11 | 3.830 | 0.584", "1.93 | 4.98 | 5.305 | 1.377", "2.31 | 5.96 | (7.033) | 2.570"]}, "host_crystal": {"primitive_cell_Å": ["4.9192 0.0000 0.0000", "-2.4596 4.2602 0.0000", "0.0000 0.0000 5.4160"], "supercell_matrix": [[-2, 1, 0], [-2, -3, 0], [2, 1, 2]], "nearest_image_Å": 13, "means_over_directions_in_r²SCAN": {"optical_permittivity": 2.4, "static_permittivity": 4.5, "mean_longitudinal_optical_phonon_meV": 124}, "masses_of_one_band_and_valley_in_HSE06": {"electron": {"density_of_states": 0.49, "harmonic_mean": 0.49}, "hole": {"density_of_states": 4.2, "harmonic_mean": 3.0}}}, "notes_on_the_results": {"notes_with_values_in_HSE06_unless_they_name_another_method": ["P_Si(0) is never the lowest charge (a negative U), by at least 0.46 eV: +1 and -1 are equal at 5.96 eV from the valence band's edge.", "This P_Si(-1) lies 0.15 eV above the lowest that was found at that charge, and so is metastable. The level between the two charges' lowest states is at 5.49 eV from the valence band's edge.", "A level that involves a strongly relaxed state can depend on the cell. "]}, "run_times": ["HSE06 relaxation and search for lower electronic states in our DFT code, 4 runs (144 atoms): 16 to 27 s each on one H100.", "HSE06 in our DFT code: both charges' relaxations, the points of both curves, and the searches for lower electronic states (144 atoms): 115 s on one H100.", "HSE06 relaxation of the perfect supercell, and band edges in the primitive cell, in our DFT code (144 atoms): 15 s on one H200.", "HSE06 electron–phonon couplings with the band edges in our DFT code (144 atoms): 112 s on one H100.", "DD-r²SCAN in our DFT code: both charges' relaxations, the points of both curves, and the searches for lower electronic states (144 atoms): 172 s on one H100.", "DD-r²SCAN relaxation of the perfect supercell, and band edges in the primitive cell, in our DFT code (144 atoms): 14 s on one H200.", "HISS in our DFT code: both charges' relaxations, the points of both curves, and the searches for lower electronic states (144 atoms): 159 s on one H100.", "HISS relaxation of the perfect supercell, and band edges in the primitive cell, in our DFT code (144 atoms): 24 s on one H200.", "r²SCAN in our DFT code: both charges' relaxations, the points of both curves, and the searches for lower electronic states (144 atoms): 548 s on 32 vCPUs (AMD EPYC 9755).", "r²SCAN relaxation of the perfect supercell, and band edges in the primitive cell, in our DFT code (144 atoms): 10 s on 32 vCPUs (AMD EPYC)."]}